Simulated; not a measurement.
{"formula": "CsLiZrBr6", "space_group": "P-31c", "property": "orbital make-up of the electronic states", "method": {"name": "r²SCAN+rVV10, with Löwdin's projections of the states", "program": "our DFT code", "known_error": "In our tests on 61 crystals, our DFT code and VASP agreed within 0.05 eV on a centre and 1 point on a share nine times in ten, but another choice of orbitals often changes a share by 10 to 60% of itself, and typically moves a centre by 0.1 eV, or by 0.3 for an early metal's d and 0.7 for a metal's p."}, "notes": ["Our DFT code projects the states on free atoms' orbitals, made orthogonal by Löwdin's method, and our own script averages over energy, so counts and shares are approximate.", "A shell's centre is the mean energy of the middle 80% of its filled states, over all its element's atoms, and its marks are the means around their 10% and 90% points. Its count includes its share of the bonds, so a formally empty shell has one too.", "Energies are from the valence-band top, and states are counted down to −17 eV. A shell may have gaps between its marks, so its centre is a mean and needn't be a level. Weight in a distant band can pull a mark far out, and the centre too.", "The shares of the highest filled and the lowest empty state are means over any states that are degenerate with them. Those within 0.3 eV can differ, since a flatter band nearby can outweigh that state.", "The rest of the states lies in shells that aren't named, such as most elements' outer s, or in no orbital, as between the atoms. Most metals' empty p shells aren't projected on, so their neighbours' counts and shares take in part of that weight.", "The empty d shell of Cs isn't projected on, so the other atoms' shares take in part of that weight.", "These states are calculated without spin–orbit coupling, which would split Br 4p and Cs 5p.", "The remaining notes are on the crystal's structure and ground state.", "The gap of a halide in r²SCAN+rVV10 is typically 25 to 35% too narrow, by our tests."], "values": {"filled_shells": {"Cs 5p": {"electrons_per_atom": 6.0, "centre_eV": -6.52, "lower_mark_eV": -6.6, "upper_mark_eV": -6.5}, "Zr 4d": {"electrons_per_atom": 2.5, "centre_eV": null, "lower_mark_eV": null, "upper_mark_eV": -1.3}, "Br 4p": {"electrons_per_atom": 5.5, "centre_eV": -1.2, "lower_mark_eV": -2.5, "upper_mark_eV": -0.1}}, "shares_within_0.3_eV_of_the_valence_band_top_percent": {"Br 4p": 99, "the rest": 1}, "shares_within_0.3_eV_of_the_conduction_band_bottom_percent": {"Zr 4d": 79, "Br 4p": 17, "the rest": 4}, "shares_of_the_highest_filled_state_percent": {"Br 4p": 99, "the rest": 1}, "shares_of_the_lowest_empty_state_percent": {"Zr 4d": 80, "Br 4p": 11, "the rest": 9}}, "structure": {"cell": {"a": 6.876, "c": 16.222}, "sites": [["Cs", "2b", 0, 0, 0], ["Li", "2c", "1/3", "2/3", 0.25], ["Zr", "2d", "2/3", "1/3", 0.25], ["Br", "12i", 0.0084, 0.3687, 0.656]], "relaxed_in": "r²SCAN+rVV10", "starting_structure": "a calculated one from the Alexandria database"}, "ground_state": {"method": "r²SCAN+rVV10", "program": "our DFT code", "energy_above_hull_meV_per_atom": 65, "magnetic_order": "none"}, "notes_on_the_results": {"notes": ["Part of Zr 4d lies far down, among the s bands, which pull its lower mark down to −9.3 eV, and can pull its centre too, which comes out at −2.45 eV, so neither is given as a value.", "The highest energy at which Cs 5p holds most of the states is −6.46 eV, and the next band begins 3.55 eV above that."]}, "run_times": {"this_property": ["Our DFT code, r²SCAN+rVV10 single point with density of states (18 atoms, 75 k-points, 400-point k-mesh for the density of states): 47 s on 16 vCPUs (Intel Xeon)."]}}